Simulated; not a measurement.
{"property": "core-level binding energies and their shifts (XPS)", "surface": "fluorinated monoclinic HfO₂(-111), with 18.3 F per nm²", "species": "acetone (acetone), adsorbed whole. Its O is bonded to 1 Hf of the surface. Within the slab 2 Hf–F bonds opened.", "structure_from": "r²SCAN+rVV10 in our DFT code relaxed it, after a search with a learned potential. It's the lowest structure found in which the adsorbate stays whole, and its reactions, which may lead lower, weren't searched for. In that functional it lies at -1.48 eV from the clean slab and the free adsorbate.", "series": ["Core levels after adsorption of acetone on monoclinic HfO₂(-111), changing how the surface is ended"], "slab": "The slab was cut from the bulk crystal, with 3 trilayers, of which the lowest is held. Some of the top layer's O were each exchanged for two F, at places that were sought with the learned potential PET-MAD and ranked in r²SCAN+rVV10. That layer is an oxyfluoride, with about a quarter of the F below the surface. Its back has the same ending, which is held too. Here its cell has 48 F, 36 Hf, 49 O, 3 C and 6 H in all, on 1.31 nm², which makes 0.76 of the added species per nm². The clean face is metastable, as a rearranged form of a slab of 132 atoms lies about 2.0 eV lower in r²SCAN+rVV10.", "definition": "A binding energy is the energy that takes one electron out of that atom's core shell, with the other electrons relaxed and the nuclei held, as in the main line of an X-ray photoelectron spectrum (XPS). It counts from the clean face's vacuum level, with the substrate's own lines held where they are on the clean face, as spectra are aligned in practice. A measured spectrum counts from the sample's Fermi level, and so lies several eV lower, so it's the distances between the lines here, the substrate's included, that compare with one. A shift is this line less the other, so that a positive one is a higher binding energy. Its initial-state part is the change in the depth of the shell's Kohn–Sham level without a hole, and its final-state part is the rest, which is negative where the hole is better screened. Satellites, multiplets and vibrations are left out.", "method": "Plane-wave PAW DFT in VASP 6.6.1, in r²SCAN, HSE06 and PBEsol, all on that one structure, with a cutoff of 450 eV, real-space projectors, Gaussian smearing of 0.05 eV, the Γ point, and the Coulomb kernel cut off across the vacuum. The PAW files are F, Hf_sv_GW, O, C and H. Each energy is the difference of two self-consistent total energies, with and without the hole (ΔSCF). The hole is spherical and has no spin, and the rest of the core is frozen. The runs have no spin. The electron leaves the slab. Our own classical correction turns the thin slab, with a hole in every cell, into a thick solid with one hole. It treats the hole as a charge in a layered dielectric (after Komsa and Pasquarello, Phys. Rev. Lett. 110, 095505, 2013), whose permittivity is the slab's own answer to a field in r²SCAN. With a hole the bands' fillings are held, with few or no empty bands, so VASP's warnings of too few bands and of their order are expected. The energy is minimised until a step gains under 3 meV, or for at most 16 steps (twice, if those still gain over 30), in PBEsol from the ground state's orbitals, and then in each other functional from the last one's. That aims at the state which grows out of the ground state, though where the hole pulls an empty level down, electrons can drift into it. Charges are Bader's, from critic2, and count the hole's own. They're only a rough guide to a shift, since a hole makes its atom's basin swell, and the border between two atoms of one element moves easily. So a species' gain of Bader electrons overstates what the hole draws from the slab, most of all where its atom is bonded to the surface. A bond here is a distance within about 0.4 Å of the sum of two covalent radii.", "scale": "The calculation gives only differences, so each functional is made to match one measured line of each element, which no shift depends on: O 1s at 539.9 eV in H2O gas (as given by Ozaki et al., 2016); C 1s at 290.84 eV in CH4 gas (as given by Wang and Chong, 2025); Hf 4f7/2 at 14.2 eV from the Fermi level in hafnium (as given by the X-Ray Data Booklet), with HSE06 made to match r²SCAN on HfCl4 gas instead; F 1s at 694.31 eV in HF gas (as given by Beach, 1985). ", "known_errors": "Our lab check was on OH, water and small molecules on oxides, half of them on TiO₂. r²SCAN missed 14 measured shifts between two lines of one element in one sample by 0.30 eV on average, or 11% of their mean size (HSE06 by 0.31 eV and PBEsol by 0.29 eV), and by 1.1 at most, and had the right sign in 14 of the 14 of 0.2 eV or more. It missed 4 distances between lines of unlike elements by 0.34 eV on average, or 0.16% (HSE06 by 0.26 eV and PBEsol by 0.53 eV), and by 0.5 at most. That met our own marks. It had no case like this one, with such a species on this sort of substrate, so these values' errors may be larger. A transition metal's own line in a compound is less sure: r²SCAN missed 6 measured shifts of Ti, Cr, Fe and Co between gases by 0.45 eV on average, or 18% (HSE06 by 0.30 eV). The scale of Hf is set in a metallic crystal, and carries over to other materials less well. On such scales r²SCAN's binding energies of gases were off from measurements by -0.1 to +0.1 eV for Sn, -1.2 to -0.3 eV for Ti, -1.1 to -0.3 eV for Cr, +0.3 to +0.4 eV for Fe and +0.2 to +0.9 eV for Co (at most 0.3%), and no other element was tested. A distance between such a line and another element's has that error too, and shifts between like compounds should be surer. On the molecules by which we chose the PAW files, r²SCAN's shifts differed on average from those of all-electron PySCF, whose whole core relaxes, by 0.03 eV for O (2%; 8 molecules; 0.05 eV in the final-state part alone), 0.05 eV for C (1%; 10 molecules; 0.03 eV in the final-state part alone), 0.04 eV for Hf (2%; 3 molecules; 0.25 eV in the final-state part alone) and 0.03 eV for F (3%; 8 molecules; 0.01 eV in the final-state part alone). In tests on a few insulators and semiconductors, a line moved by 0.03 eV on average and 0.16 at most with the holes twice as far apart, at the same coverage (21 holes, in PBEsol); by 0.03 eV on average and 0.10 at most with a thicker slab (9 holes, in PBEsol); by 0.01 eV on average and 0.08 at most with a finer k-mesh (15 holes, in PBEsol); by 0.03 eV on average and 0.13 at most with a cutoff of 600 eV and exact projectors (9 holes, in r²SCAN). Between our thin slabs of one compound, the distance of the substrate's own lines from each other varies by up to about 0.4 eV (0.7 in SrTiO₃). No shift of a surface species from a free molecule was checked against measurements, and such a one also has the error of the face's vacuum level. The lines are for this coverage, and include the field of the species in the other cells. In three PBEsol tests outside metals, a quarter of the coverage moved a line by 0.14 to 0.37 eV, or 14 to 27% of the species' change to the vacuum level. A line also depends on its structure: bonds 0.02 Å shorter moved one molecule's Hf 4f by 0.22 eV.", "substrate": {"about": "Its own lines are of a hole on one atom near the clean slab's middle, which is only 5 Å under its outermost atoms, moved by their initial-state shifts to the mean of that element's atoms there.", "binding_energy_eV": {"Hf 4f7/2": {"r²SCAN": 23.8, "HSE06": 23.9, "PBEsol": 23.3}, "O 1s": {"r²SCAN": 537.84, "HSE06": 537.95, "PBEsol": 537.83}}, "standard_deviation_of_those_atoms'_levels_in_r²SCAN_eV": {"Hf": 0.08, "O": 0.21}, "electronic_permittivity_in_the_slab's_middle_in_r²SCAN": 4.4, "change_of_the_vacuum_level_from_the_clean_face's_in_r²SCAN_eV": -1.03}, "lines": [{"line": "O 1s", "atom": "O1", "which_is": "O in acetone, bonded to C, and to Hf of the surface", "atoms_like_it_with_itself": 1, "bond_lengths_ang": {"C": [1.24], "surface Hf": [2.17]}, "height_over_the_clean_face's_outermost_heavy_atom_ang": 0.0, "binding_energy_eV": {"r²SCAN": 539.42, "HSE06": 539.46, "PBEsol": 539.4}, "shifts": [{"from": "the substrate's own line", "eV": {"r²SCAN": 1.58, "HSE06": 1.51, "PBEsol": 1.57}, "initial-state_part_in_r²SCAN_eV": 0.56, "final-state_part_in_r²SCAN_eV": 1.02}, {"from": "free acetone's O bonded to C", "eV": {"r²SCAN": 1.64, "HSE06": 1.67, "PBEsol": 1.51}, "initial-state_part_in_r²SCAN_eV": 3.16, "final-state_part_in_r²SCAN_eV": -1.52}], "in_r²SCAN": {"bader_charge_without_and_with_the_hole_e": [-1.23, -0.73], "species'_gain_of_bader_electrons_with_the_hole": 0.16, "correction_for_the_hole's_images_already_included_eV": 2.67}}, {"line": "C 1s", "atom": "C2", "which_is": "C in acetone, bonded to O and 2 C", "atoms_like_it_with_itself": 1, "bond_lengths_ang": {"O": [1.24], "C": [1.48, 1.48]}, "height_over_the_clean_face's_outermost_heavy_atom_ang": 1.0, "doubt": "Its energy was slow to settle, probably as electrons drifted into a level that the hole pulls down. So every functional's value may include some or all of that transfer, and a measured line may be split, or lie higher. ", "binding_energy_eV": {"r²SCAN": 295.08, "HSE06": 295.37, "PBEsol": 294.89}, "shifts": [{"from": "free acetone's C bonded to O and 2 C", "eV": {"r²SCAN": 1.38, "HSE06": 1.54, "PBEsol": 1.2}, "initial-state_part_in_r²SCAN_eV": 2.91, "final-state_part_in_r²SCAN_eV": -1.53}], "in_r²SCAN": {"bader_charge_without_and_with_the_hole_e": [0.89, -0.06], "species'_gain_of_bader_electrons_with_the_hole": 0.21, "correction_for_the_hole's_images_already_included_eV": 2.73}}, {"line": "C 1s", "atom": "C3", "which_is": "C in acetone, bonded to 3 H and C", "atoms_like_it_with_itself": 2, "bond_lengths_ang": {"H": [1.09, 1.09, 1.1], "C": [1.48]}, "height_over_the_clean_face's_outermost_heavy_atom_ang": 1.4, "binding_energy_eV": {"r²SCAN": 291.66, "HSE06": 291.7, "PBEsol": 291.57}, "shifts": [{"from": "free acetone's C bonded to 3 H and C", "eV": {"r²SCAN": 0.53, "HSE06": 0.54, "PBEsol": 0.43}, "initial-state_part_in_r²SCAN_eV": 1.63, "final-state_part_in_r²SCAN_eV": -1.1}], "in_r²SCAN": {"bader_charge_without_and_with_the_hole_e": [-0.09, -1.15], "species'_gain_of_bader_electrons_with_the_hole": 0.1, "range_of_the_like_atoms'_initial-state_shifts_from_this_one_eV": [0.0, 0.11], "correction_for_the_hole's_images_already_included_eV": 2.8}}, {"line": "Hf 4f7/2", "atom": "Hf4", "which_is": "surface Hf bonded to 3 O and 4 F, and to O of the species", "atoms_like_it_with_itself": 1, "bond_lengths_ang": {"O": [1.96, 2.07, 2.28], "F": [2.05, 2.07, 2.13, 2.44], "species O": [2.17]}, "height_over_the_clean_face's_outermost_heavy_atom_ang": -2.1, "binding_energy_eV": {"r²SCAN": 24.78, "HSE06": 24.93, "PBEsol": 24.23}, "shifts": [{"from": "the substrate's own line", "eV": {"r²SCAN": 0.98, "HSE06": 1.03, "PBEsol": 0.93}, "initial-state_part_in_r²SCAN_eV": 0.76, "final-state_part_in_r²SCAN_eV": 0.22}], "in_r²SCAN": {"bader_charge_without_and_with_the_hole_e": [2.74, 2.91], "correction_for_the_hole's_images_already_included_eV": 2.35}}, {"line": "F 1s", "atom": "F5", "which_is": "surface F bonded to Hf", "atoms_like_it_with_itself": 2, "bond_lengths_ang": {"Hf": [1.91]}, "height_over_the_clean_face's_outermost_heavy_atom_ang": -0.4, "binding_energy_eV": {"r²SCAN": 691.18, "HSE06": 691.17, "PBEsol": 691.09}, "in_r²SCAN": {"bader_charge_without_and_with_the_hole_e": [-0.68, 0.05], "range_of_the_like_atoms'_initial-state_shifts_from_this_one_eV": [0.0, 0.15], "correction_for_the_hole's_images_already_included_eV": 2.43}}, {"line": "Hf 4f7/2", "atom": "Hf6", "which_is": "surface Hf bonded to 4 F and 4 O", "atoms_like_it_with_itself": 2, "bond_lengths_ang": {"F": [1.91, 2.07, 2.19, 2.25], "O": [2.08, 2.13, 2.23, 2.4]}, "height_over_the_clean_face's_outermost_heavy_atom_ang": -2.2, "binding_energy_eV": {"r²SCAN": 24.72, "HSE06": 24.83, "PBEsol": 24.16}, "shifts": [{"from": "the substrate's own line", "eV": {"r²SCAN": 0.92, "HSE06": 0.93, "PBEsol": 0.86}, "initial-state_part_in_r²SCAN_eV": 0.6, "final-state_part_in_r²SCAN_eV": 0.32}], "in_r²SCAN": {"bader_charge_without_and_with_the_hole_e": [2.73, 2.92], "range_of_the_like_atoms'_initial-state_shifts_from_this_one_eV": [0.0, 0.07], "correction_for_the_hole's_images_already_included_eV": 2.31}}], "agreement_of_the_functionals": {"shifts_whose_sign_they_agree_on": 6, "shifts_whose_sign_they_disagree_on": 0, "their_mean_span": "0.14 eV, or 12% of the shifts' mean size"}, "clean_face's_top_atoms'_binding_energies_in_r²SCAN_eV": ["F bonded to Hf, 0.0 Å deep: 690.96", "Hf bonded to 5 F and 3 O, 1.8 Å deep: 24.59", "O bonded to 3 Hf, 1.9 Å deep: 538.40", "F bonded to 2 Hf, 0.9 Å deep: 692.22", "F bonded to 3 Hf, 1.4 Å deep: 693.89", "Hf bonded to 5 F and 4 O, 2.1 Å deep: 25.17", "Hf bonded to 3 O and 4 F, 2.2 Å deep: 24.73", "Hf bonded to 3 F and 4 O, 2.7 Å deep: 24.60"], "structure": {"about": "In Å, with z along the outward normal. The atoms with lines are numbered, and the rest of the species and the slab's nearest atoms follow.", "cell_ang": [[11.87, 0.0, 0.0], [-4.945, 11.033, 0.0], [0.0, 0.0, 24.0]], "atoms": ["O1 0.00 0.00 0.00", "C2 -0.64 0.01 1.06", "C3 -1.55 -1.10 1.42", "Hf4 0.58 -0.37 -2.06", "F5 -4.28 3.16 -0.42", "Hf6 -1.88 1.92 -2.21", "C -0.50 1.17 1.97", "H -1.50 1.55 2.20", "H -0.08 0.83 2.92", "H 0.12 1.95 1.54", "H -1.60 -1.22 2.50", "H -1.28 -2.03 0.93", "H -2.56 -0.80 1.09", "Hf -5.14 3.34 -2.11", "F -2.37 1.08 -0.57", "O 0.16 1.54 -2.10", "F 2.12 -0.95 -0.82", "O 0.51 -0.82 -4.08", "F -0.58 -2.01 -1.56", "F -1.12 3.29 -0.87", "O -1.54 -0.09 -2.83", "F 2.49 0.14 -2.85", "F -3.10 3.71 -2.57", "O -2.28 1.91 -4.41", "F -4.06 1.36 -2.36", "O -0.67 3.74 -3.20", "F 1.66 -2.51 -2.50", "F -3.57 -1.44 -1.07", "F -4.53 7.39 0.06", "F 1.22 3.76 0.09", "F -6.36 1.84 -1.40", "F -2.16 -3.76 -0.98", "O -5.55 5.25 -1.80", "F -5.02 0.17 0.09", "Hf 0.94 3.38 -1.75", "F -2.87 5.96 -1.12", "Hf 3.67 -1.73 -2.10"]}, "run_times": ["the ground state of a slab in VASP, in PBEsol and then r²SCAN and then HSE06, with its answer to a field (142 atoms): 4,036 s on 16 vCPUs (AMD EPYC).", "a core hole of a slab in VASP, in PBEsol and then r²SCAN and then HSE06, 6 runs (142 atoms): 2,656 to 4,143 s each on 16 vCPUs (AMD EPYC, Intel Xeon)."]}